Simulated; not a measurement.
{"formula": "In6Bi", "space_group": "R-3", "property": "Bader charges", "method": {"name": "r²SCAN, with Bader's analysis of the density", "program": "our DFT code", "known_error": "In our tests on over 100 crystals, our DFT code's and VASP's mean charges of an element differed by 0.01 e in the median, and by about 0.3 e at most, in perchlorates, where our DFT code's match a calculation with all the electrons."}, "notes": ["A Bader charge is not an oxidation state: in a salt it's usually smaller, and in an alloy it also counts how the atoms share the space.", "Our own script averages the atoms' charges, and gives any maximum of the density on a bond between two like atoms of a non-metal or metalloid to those atoms.", "Electrons between the atoms, as in an electride, count as an atom's unless the density has a maximum there.", "The values leave out spin–orbit coupling."], "caution": "The crystal's structure or ground state is in some doubt; see the notes after the results.", "values": {"mean_charges_e": {"In": 0.03, "Bi": -0.17}, "mean_basin_volumes_Å3": {"In": 27.0, "Bi": 33.0}}, "structure": {"cell": {"a": 14.603, "c": 3.164}, "sites": [["In", "18f", 0.0564, 0.2489, 1.0423], ["Bi", "3a", 0, 0, 0]], "relaxed_in": "r²SCAN", "starting_structure": "a calculated one from the Alexandria database"}, "ground_state": {"method": "r²SCAN", "program": "our DFT code", "energy_above_hull_meV_per_atom": 52, "magnetic_order": "none"}, "notes_on_the_results": {"notes": ["The remaining notes are on the crystal's structure and ground state.", "The crystal's relaxation moved far from the starting structure."]}, "run_times": {"this_property": ["Our DFT code, r²SCAN single point with Bader charges (7 atoms, 540 k-points): 19 s on 4 vCPUs (AMD EPYC)."]}}